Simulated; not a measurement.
{"subject": "A step of wet etching: the Si–Br bond of Si(SiH₃)₃–Br, attacked in water by water, with 2 further water molecules", "context": "The cluster is a free molecule that stands for one site of silicon after a halogen's etch, with no lattice to hold it. The etchant is met in rinses and every aqueous bath. Clusters and etchants are crossed systematically, so this needn't be a workable etch, and one step's rate isn't a film's etch rate.", "cluster_smiles": "[SiH3][Si:1]([SiH3])([SiH3])[Br:2]", "etchant_smiles": "[OH2:3]", "numbered_atoms": "1 is the centre, 2 leaves it, and 3 or an atom like it attacks. Protons on N, O, S and halogens are free to move, so the names are of the starting forms.", "total_charge": 0, "method": {"search": "A learned potential (OrbMol-v2), with a correction for the solvent that we fitted to DFT, searched at random for the complexes, intermediates and saddles, with protons passing directly or by way of the other molecules. It kept only paths on which the named etchant breaks the named bond, though a water may bind the centre too, and which leave the cluster's other bonds whole. So an attack by another of the molecules, on another bond or on a capping group may be faster. Most of that search ran on a quicker network that we taught to copy the potential, which then refined the lowest. All structures are closed shells, so no path by way of radicals, or of the solid's own electrons and holes, was searched.", "structures_and_vibrations": "B3LYP-D4 in PySCF, in a C-PCM continuum of water with SMD's radii (but at least 2 Å for metals), then converged the lowest candidates, followed each saddle downhill to both its ends by relaxations in short steps, and gave the vibrations, by differences of its forces. Its basis is def2-SVP on H to F, and def2-TZVP on heavier atoms without the main groups' f functions, with diffuse functions on N, chalcogens and halogens. Every structure, vibration and energy here is from DFT or beyond. ", "energies": "Final energies are single points by PySCF, in the def2-TZVPD basis with density fitting, in SMD's continuum of water at 25 °C, with SMD18's radii for Br and I and at least 2 Å for each metal. Elements past Kr have def2's scalar-relativistic core potentials, and there is no other relativity, no spin–orbit coupling and no counterpoise correction. The second continuum is C-PCM, with 1.2 times the van der Waals radii (1.32 Å for H, and at least 2.4 Å for metals) and no surface tensions. The values in a vacuum are on the same structures. There most ions with two or more negative charges don't bind their last electrons, which only the basis holds in. CCSD(T) is a composite estimate of its basis limit in a vacuum, with ωB97M-V's solvation energy added: Hartree–Fock in quadruple zeta, MP2's correlation extrapolated from triple and quadruple zeta (both by PySCF), and Psi4's DLPNO-CCSD(T) less its local MP2 in triple zeta, with its normal cut-offs, but for a tight one on pairs and looser ones on triples. The bases are jun-cc-pV(n+d)Z for H, B to F and Al to Cl, cc-pwCVnZ for the d block, and aug-cc-pwCVnZ less its highest diffuse shell for the heavier p block, with core potentials from Cu on. The d block's outer cores and the heavier p block's d shells are correlated, and other cores are frozen. On 14 small reactions of ours, the local approximation was 0.014 eV (0.6% of their mean size) from canonical CCSD(T) on average, and at most 0.04 eV (3%), and bound every complex a little too weakly.", "charges_and_bond_orders": "Charges, Wiberg's bond orders (both in intrinsic atomic orbitals) and frontier levels are ωB97M-V's in SMD. Atoms are numbered by their lines in that point's own structure, and angles are in degrees.", "free_energies": "A free energy adds to each method's energy the zero-point and thermal terms of a rigid rotor and harmonic oscillator, with Grimme's free-rotor entropy for soft modes, at 1 mol/L. Each state is the lowest arrangement that was found for it, with no symmetry number or entropy of conformers, so values are for one bond. Changes of conformer and of hydrogen bonds, the moves of protons away from an intermediate's centre or within the reactants' and products' complexes, and a metal's uptake of water are all taken to be fast.", "barriers_and_rates": "The barrier is the largest rise in free energy along the path, from the separate reactants, their complex, or any intermediate that is reached before that rise's top. B3LYP-D4, with estimated thermal terms, judges which minima off the path are so reached. But where such a minimum seemed deep enough to raise the barrier, and its way in lay within about 30 kJ/mol of that top, ωB97M-V at 25 °C settles it for all methods. Every method's barrier is along the path that is lowest by ωB97M-V, which needn't be its own lowest. Rates are Eyring's, with no tunnelling or recrossing. The continuum is that of pure water at 25 °C at every temperature, which is a rough stand-in for a hot or concentrated bath, and its own entropy is counted in the energy. Bringing molecules together costs a gas's entropy here, so a barrier from the separate reactants probably grows too fast with temperature, by roughly 15 kJ/mol in 100 K, and these rates give no reliable activation energy."}, "known_errors": "These calculations missed their check against measurements, in every method. On 31 measured rates of molecules in water, ωB97M-V's barriers are 13 kJ/mol (17%) off on average, which is over a hundredfold in rate. It orders 49 of 53 clearly different pairs of molecules' rates rightly, but its differences are about as far off as the measured ones are large. Against 19 etch rates of Si, Ge and their compounds, each taken as one site's barrier, it's 27 kJ/mol (30%) off, and orders only 16 of 21 clear pairs rightly, so it doesn't predict selectivities. Its 22 activation energies are 30 kJ/mol (51%) too low on average. No molecule tested an oxidation, fluoride's attack on Si, or any bond of Si or Ge but Si–O, and nothing tested HfO₂, ZrO₂, a low-k film or any III–V compound but AlN. In our own tests, three new searches in place of the one, with an earlier and less thorough way of following them up, moved 102 barriers by 4 kJ/mol (6%) on average, 13 of them by over 10, and by at most 26. Converging and vibrating the structures again in a triple-zeta basis on every atom moved 21 smaller cases' barriers by 1.2 kJ/mol (1.4%) on average, and by at most 4. The forces leave out the grid's response. Adding it, on a finer grid, moved 34 structures' free energies by 0.3 kJ/mol on average (0.4% of a typical barrier), and by at most 3.", "separate_reactants": {"about": "The zero of every level is the cluster alone at 1 mol/L, and the etchant together with its waters at 18.4 mol/L, which is pure water's 55.3 shared among such clusters, each in the continuum.", "cluster": {"centre": "Si2", "centre's_charge": 0.14, "centre's_neighbours": [{"atoms": "Si2–Br5", "group": "Br, which leaves", "length_ang": 2.303, "bond_order": 0.86, "charge": -0.32, "hydrogen_bonds_accepted": 0}, {"atoms": "Si2–Si1", "group": "SiH₃", "length_ang": 2.346, "bond_order": 0.97, "charge": 0.42, "angle_from_the_leaving_atom": 106}, {"atoms": "Si2–Si3", "group": "SiH₃", "length_ang": 2.346, "bond_order": 0.97, "charge": 0.42, "angle_from_the_leaving_atom": 106}, {"atoms": "Si2–Si4", "group": "SiH₃", "length_ang": 2.346, "bond_order": 0.97, "charge": 0.42, "angle_from_the_leaving_atom": 106}], "highest_filled_eV": -9.547, "lowest_empty_eV": 0.407}, "etchant_with_its_waters": {"molecules": "3 H₂O", "highest_filled_eV": -11.383}}, "mechanism": "associative: the centre takes a new group, and the bond breaks afterwards", "lowest_path_found": [{"point": "the reactants' complex", "molecules": "Si₄H₉Br + 3 H₂O", "free_energy_at_25_C_kJ_per_mol": {"ωB97M-V": 19.6, "PBE0-D3(BJ)": 24.7, "r²SCAN-D4": 22.8, "LC-ωPBE-D3(BJ)": 23.0, "ωB97M-V in C-PCM": 22.8}, "energy_without_thermal_terms_by_ωB97M-V_kJ_per_mol": -28.5, "centre": "Si2", "centre's_charge": 0.16, "centre's_neighbours": [{"atoms": "Si2–Br5", "group": "Br, which leaves", "length_ang": 2.363, "bond_order": 0.76, "charge": -0.39, "hydrogen_bonds_accepted": 0}, {"atoms": "Si2–Si1", "group": "SiH₃", "length_ang": 2.345, "bond_order": 0.98, "charge": 0.43, "angle_from_the_leaving_atom": 98}, {"atoms": "Si2–Si3", "group": "SiH₃", "length_ang": 2.347, "bond_order": 0.97, "charge": 0.43, "angle_from_the_leaving_atom": 104}, {"atoms": "Si2–Si4", "group": "SiH₃", "length_ang": 2.345, "bond_order": 0.98, "charge": 0.43, "angle_from_the_leaving_atom": 99}], "imaginary_modes_counted_as_real_per_cm": ["47i"]}, {"point": "held point 1", "what": "No lower saddle was found for this part, in which Si2–O7 forms. In its place this is the structure relaxed with Si2–O7 held apart, from which DFT falls to the bonded side when it's let go.", "force_left_on_that_bond_eV_per_ang": 0.09, "free_energy_at_25_C_kJ_per_mol": {"ωB97M-V": 25.4, "PBE0-D3(BJ)": 26.9, "r²SCAN-D4": 26.8, "LC-ωPBE-D3(BJ)": 27.2, "ωB97M-V in C-PCM": 30.3}, "energy_without_thermal_terms_by_ωB97M-V_kJ_per_mol": -23.2, "centre": "Si2", "centre's_charge": 0.14, "centre's_neighbours": [{"atoms": "Si2–Br5", "group": "Br, which leaves", "length_ang": 2.318, "bond_order": 0.84, "charge": -0.34, "hydrogen_bonds_accepted": 0}, {"atoms": "Si2–Si1", "group": "SiH₃", "length_ang": 2.354, "bond_order": 0.97, "charge": 0.44, "angle_from_the_leaving_atom": 106}, {"atoms": "Si2–Si3", "group": "SiH₃", "length_ang": 2.346, "bond_order": 0.98, "charge": 0.42, "angle_from_the_leaving_atom": 103}, {"atoms": "Si2–Si4", "group": "SiH₃", "length_ang": 2.347, "bond_order": 0.98, "charge": 0.42, "angle_from_the_leaving_atom": 103}, {"atoms": "Si2–O7", "group": "OH₂", "length_ang": 3.367, "bond_order": 0, "charge": -0.82, "hydrogen_bonds_accepted": 0, "angle_from_the_leaving_atom": 171}]}, {"point": "intermediate 1", "what": "an adduct", "molecules": "Si₄H₁₁OBr + 2 H₂O", "free_energy_at_25_C_kJ_per_mol": {"ωB97M-V": 9.9, "PBE0-D3(BJ)": 15.6, "r²SCAN-D4": 12.9, "LC-ωPBE-D3(BJ)": 15.0, "ωB97M-V in C-PCM": 4.1}, "energy_without_thermal_terms_by_ωB97M-V_kJ_per_mol": -44.5, "centre": "Si2", "centre's_charge": 0.32, "centre's_neighbours": [{"atoms": "Si2–Br5", "group": "Br, which leaves", "length_ang": 2.825, "bond_order": 0.29, "charge": -0.67, "hydrogen_bonds_accepted": 0}, {"atoms": "Si2–Si1", "group": "SiH₃", "length_ang": 2.339, "bond_order": 0.98, "charge": 0.42, "angle_from_the_leaving_atom": 82}, {"atoms": "Si2–Si3", "group": "SiH₃", "length_ang": 2.339, "bond_order": 0.98, "charge": 0.42, "angle_from_the_leaving_atom": 82}, {"atoms": "Si2–Si4", "group": "SiH₃", "length_ang": 2.34, "bond_order": 0.98, "charge": 0.41, "angle_from_the_leaving_atom": 82}, {"atoms": "Si2–O8", "group": "OH₂", "length_ang": 1.873, "bond_order": 0.45, "charge": -0.72, "hydrogen_bonds_accepted": 0, "angle_from_the_leaving_atom": 179}], "imaginary_modes_counted_as_real_per_cm": ["16i"]}, {"point": "saddle 1", "what": "Between the two ends of its descents, Si2–Br5 breaks and H19 moves from O6 to O7.", "unstable_mode_per_cm": "493i", "that_mode_mostly_changes": ["O6–H19", "O7–H19"], "free_energy_at_25_C_kJ_per_mol": {"ωB97M-V": 18.0, "PBE0-D3(BJ)": 19.1, "r²SCAN-D4": 15.6, "LC-ωPBE-D3(BJ)": 19.6, "ωB97M-V in C-PCM": 17.6}, "energy_without_thermal_terms_by_ωB97M-V_kJ_per_mol": -35.9, "centre": "Si2", "centre's_charge": 0.37, "centre's_neighbours": [{"atoms": "Si2–Br5", "group": "Br, which leaves", "length_ang": 2.928, "bond_order": 0.23, "charge": -0.7, "hydrogen_bonds_accepted": 0}, {"atoms": "Si2–Si1", "group": "SiH₃", "length_ang": 2.341, "bond_order": 0.97, "charge": 0.39, "angle_from_the_leaving_atom": 79}, {"atoms": "Si2–Si3", "group": "SiH₃", "length_ang": 2.34, "bond_order": 0.98, "charge": 0.41, "angle_from_the_leaving_atom": 79}, {"atoms": "Si2–Si4", "group": "SiH₃", "length_ang": 2.34, "bond_order": 0.98, "charge": 0.41, "angle_from_the_leaving_atom": 80}, {"atoms": "Si2–O6", "group": "OH", "length_ang": 1.812, "bond_order": 0.51, "charge": -0.77, "hydrogen_bonds_accepted": 1, "angle_from_the_leaving_atom": 178}], "other_changing_bonds": [{"atoms": "O6–H19", "length_ang": 1.21, "bond_order": 0.41}, {"atoms": "O7–H19", "length_ang": 1.202, "bond_order": 0.42}]}, {"point": "the products' complex", "molecules": "Si₄H₁₀O + Br⁻ + H₃O⁺ + H₂O", "free_energy_at_25_C_kJ_per_mol": {"ωB97M-V": 14.6, "PBE0-D3(BJ)": 9.2, "r²SCAN-D4": 1.6, "LC-ωPBE-D3(BJ)": 16.8, "ωB97M-V in C-PCM": 14.5}, "energy_without_thermal_terms_by_ωB97M-V_kJ_per_mol": -40.1, "centre": "Si2", "centre's_charge": 0.47, "centre's_neighbours": [{"atoms": "Si2–Br5", "group": "Br, which leaves", "length_ang": 4.045, "bond_order": 0, "charge": -0.78, "hydrogen_bonds_accepted": 2}, {"atoms": "Si2–Si1", "group": "SiH₃", "length_ang": 2.351, "bond_order": 0.96, "charge": 0.38}, {"atoms": "Si2–Si3", "group": "SiH₃", "length_ang": 2.357, "bond_order": 0.96, "charge": 0.36}, {"atoms": "Si2–Si4", "group": "SiH₃", "length_ang": 2.349, "bond_order": 0.98, "charge": 0.39}, {"atoms": "Si2–O7", "group": "OH", "length_ang": 1.699, "bond_order": 0.7, "charge": -0.84, "hydrogen_bonds_accepted": 1}], "imaginary_modes_counted_as_real_per_cm": ["11i"]}], "barrier": {"at_25_C_kJ_per_mol": {"ωB97M-V": 25.4, "PBE0-D3(BJ)": 26.9, "r²SCAN-D4": 26.8, "LC-ωPBE-D3(BJ)": 27.2, "ωB97M-V in C-PCM": 30.3}, "range_over_the_methods_kJ_per_mol": 4.9, "that_range_as_percent_of_ωB97M-V's_barrier": 19, "by_ωB97M-V_it_runs": "from the separate reactants to held point 1", "its_parts_by_ωB97M-V_kJ_per_mol": {"energy_in_a_vacuum": -31.3, "the_continuum": 8.1, "zero_point_energy": 6.4, "thermal_enthalpy": 0.6, "minus_T_times_entropy": 41.6}, "the_same_rise_by_the_structures'_B3LYP-D4_kJ_per_mol": 33.7}, "rates": [{"celsius": 25, "barrier_by_ωB97M-V_kJ_per_mol": 25.4, "log10_of_the_rate_per_second_in_pure_water": {"ωB97M-V": 8.3, "PBE0-D3(BJ)": 8.1, "r²SCAN-D4": 8.1, "LC-ωPBE-D3(BJ)": 8.0, "ωB97M-V in C-PCM": 7.5}}, {"celsius": 80, "barrier_by_ωB97M-V_kJ_per_mol": 33.4, "log10_of_the_rate_per_second_in_pure_water": {"ωB97M-V": 7.9, "PBE0-D3(BJ)": 7.7, "r²SCAN-D4": 7.7, "LC-ωPBE-D3(BJ)": 7.7, "ωB97M-V in C-PCM": 7.2}}, {"celsius": 160, "barrier_by_ωB97M-V_kJ_per_mol": 45.0, "log10_of_the_rate_per_second_in_pure_water": {"ωB97M-V": 7.5, "PBE0-D3(BJ)": 7.3, "r²SCAN-D4": 7.4, "LC-ωPBE-D3(BJ)": 7.3, "ωB97M-V in C-PCM": 6.9}}], "net_reaction": {"about": "That bond's reaction with the neutral reagent, between separate molecules in the continuum with no explicit water, each at 1 mol/L but for water, which is pure. Against eight measured equilibria, ωB97M-V's net reactions are 28 kJ/mol (109%) too favourable for the four in which HF replaces a borate's OH, and 6 (47%) off on average for the rest.", "smiles": "O + [SiH3][Si]([SiH3])([SiH3])Br >> Br + O[Si]([SiH3])([SiH3])[SiH3]", "free_energy_at_25_C_kJ_per_mol": {"ωB97M-V": 26.5, "PBE0-D3(BJ)": 33.8, "r²SCAN-D4": 24.9, "LC-ωPBE-D3(BJ)": 29.1, "CCSD(T)": 30.1, "ωB97M-V in C-PCM": 20.0}, "energy_without_thermal_terms_by_ωB97M-V_kJ_per_mol": 43.5}, "starts_in_the_search": 12060, "doubts": ["Some of these results are doubtful; see the notes after them."], "series": ["Si–Br, with H or SiH₃ on the centre, in which what changes is the number of SiH₃ groups on the centre", "Si(SiH₃)₃–Br with each etchant"], "structures_ang": {"the separate cluster": ["Si 1.921 -0.595 1.038", "Si -0.146 0.277 0.353", "Si -1.798 -1.371 0.111", "Si 0.032 1.670 -1.526", "Br -0.856 1.632 2.076", "H 1.742 -1.371 2.292", "H 2.877 0.517 1.278", "H 2.455 -1.486 -0.024", "H -1.923 -2.139 1.376", "H -3.098 -0.729 -0.208", "H -1.415 -2.291 -0.992", "H 0.496 0.867 -2.688", "H -1.294 2.265 -1.833", "H 1.008 2.754 -1.251"], "the reactants' complex": ["Si -1.530 -0.248 -1.563", "Si 0.781 -0.349 -1.182", "Si 1.845 1.686 -0.696", "Si 1.659 -2.247 -0.120", "Br 1.461 -0.834 -3.393", "O -0.021 0.203 1.373", "O -1.476 2.507 1.533", "O -1.564 -2.084 1.732", "H -2.311 0.194 -0.383", "H -1.765 0.710 -2.676", "H -2.004 -1.590 -1.989", "H 2.701 2.109 -1.834", "H 0.831 2.744 -0.449", "H 2.696 1.545 0.513", "H 3.084 -2.376 -0.525", "H 1.588 -2.176 1.359", "H 0.926 -3.451 -0.590", "H -0.545 1.038 1.471", "H 0.670 0.247 2.051", "H -2.382 2.334 1.231", "H -1.106 3.099 0.858", "H -2.489 -1.813 1.636", "H -1.050 -1.249 1.644"], "held point 1": ["Si 1.869 0.906 0.772", "Si 0.539 -0.984 1.223", "Si -0.719 -0.775 3.193", "Si -0.708 -1.844 -0.569", "Br 2.016 -2.704 1.708", "O -1.155 1.696 -2.321", "O -1.191 1.798 0.447", "O 1.136 0.517 -3.359", "H 1.615 1.446 -0.584", "H 1.626 1.959 1.788", "H 3.297 0.496 0.854", "H -1.806 0.223 3.020", "H 0.172 -0.341 4.301", "H -1.315 -2.091 3.539", "H -1.189 -3.198 -0.188", "H -1.875 -0.983 -0.880", "H 0.154 -1.965 -1.773", "H -1.192 1.731 -0.537", "H -1.900 1.164 -2.639", "H 1.873 0.804 -2.796", "H -1.998 1.341 0.724", "H -0.354 1.249 -2.685", "H 1.104 -0.445 -3.236"], "intermediate 1": ["Si 1.014 1.485 -2.054", "Si 0.229 0.828 0.049", "Si 1.678 1.043 1.873", "Si -2.073 0.937 0.454", "Br 0.007 3.622 0.400", "O -0.166 -2.317 1.971", "O -0.875 -1.870 -2.268", "O 0.413 -1.020 -0.192", "H -0.027 2.236 -2.798", "H 1.382 0.291 -2.869", "H 2.228 2.328 -1.920", "H 0.962 1.581 3.057", "H 2.815 1.936 1.538", "H 2.243 -0.286 2.251", "H -2.763 1.763 -0.570", "H -2.665 -0.432 0.398", "H -2.358 1.492 1.801", "H -0.850 -2.996 1.855", "H 0.592 -2.786 2.355", "H -0.322 -2.344 -2.910", "H -1.592 -2.486 -2.048", "H -0.071 -1.415 -0.993", "H 0.199 -1.592 0.620"], "saddle 1": ["Si -0.393 -1.203 1.794", "Si 0.378 -0.798 -0.379", "Si -1.128 0.212 -1.858", "Si 1.838 -2.387 -1.285", "Br -1.476 -3.013 -0.862", "O 1.502 0.603 -0.140", "O 0.658 2.765 0.515", "O -1.712 2.435 1.578", "H -0.063 -2.576 2.254", "H -1.857 -0.986 1.912", "H 0.269 -0.253 2.740", "H -2.497 0.260 -1.286", "H -0.710 1.622 -2.121", "H -1.160 -0.489 -3.166", "H 1.886 -3.624 -0.466", "H 3.223 -1.825 -1.319", "H 1.470 -2.731 -2.681", "H 2.333 0.433 0.336", "H 1.088 1.693 0.182", "H -0.263 2.638 0.914", "H 0.546 3.321 -0.276", "H -1.660 2.115 2.493", "H -2.271 1.787 1.121"], "the products' complex": ["Si 2.576 -0.224 2.065", "Si 0.741 -0.561 0.635", "Si -1.282 -0.406 1.835", "Si 0.876 -2.660 -0.410", "Br -0.353 3.330 0.480", "O -2.320 2.268 -1.919", "O 0.763 0.575 -0.629", "O -0.817 0.412 -2.630", "H 3.862 -0.391 1.336", "H 2.516 -1.225 3.164", "H 2.539 1.139 2.658", "H -1.562 -1.726 2.465", "H -2.398 -0.081 0.909", "H -1.227 0.616 2.911", "H 0.882 -3.718 0.634", "H -0.294 -2.872 -1.305", "H 2.118 -2.773 -1.219", "H -2.419 2.954 -2.599", "H -1.800 2.691 -1.187", "H -0.134 0.402 -1.857", "H 0.530 1.502 -0.339", "H -1.293 -0.439 -2.615", "H -1.504 1.188 -2.382"]}, "notes_on_the_results": {"doubts": ["The highest point of the climb is held point 1, and no saddle, so the barrier is only a rough one."]}, "run_times": ["search by a learned potential (OrbMol-v2) plus a model of solvation, 4 runs (9 to 23 atoms): 21 to 869 s each on 16 vCPUs (AMD EPYC, Intel Xeon).", "convergence of saddles, with the descents to their ends, by B3LYP-D4 in C-PCM water, in PySCF, 2 runs (23 atoms): 510 to 614 s each on 8 vCPUs (AMD EPYC, Intel Xeon).", "relaxation of the lowest candidates by B3LYP-D4 in C-PCM water, in PySCF, 4 runs (14 to 23 atoms): 30 to 639 s each on 8 vCPUs (AMD EPYC, Intel Xeon).", "vibrations by B3LYP-D4 in C-PCM water, in PySCF, 7 runs (14 to 23 atoms): 125 to 713 s each on 16 vCPUs (AMD EPYC, Intel Xeon).", "relaxation of the lowest candidates by B3LYP-D4 in C-PCM water, in PySCF, 4 runs (2 to 15 atoms): 16 to 83 s each on 4 vCPUs (AMD EPYC).", "vibrations by B3LYP-D4 in C-PCM water, in PySCF, 3 runs (2 to 9 atoms): 7 to 60 s each on 4 vCPUs (AMD EPYC, Intel Xeon).", "search by a learned potential (OrbMol-v2) plus a model of solvation, 2 runs (2 to 3 atoms): 10 to 18 s each on 4 vCPUs (AMD EPYC).", "def2-TZVPD single points in PySCF, in four functionals in SMD water, and in ωB97M-V also in C-PCM and a vacuum, 10 runs (2 to 23 atoms): 16 to 682 s each on 4 vCPUs (AMD EPYC, Intel Xeon)."]}